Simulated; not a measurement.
{"formula": "MnSO4", "space_group": "C2/c", "property": "relaxed structure and formation energy", "method": {"name": "r²SCAN+U (U = 1.7 eV on Mn)", "program": "dft", "known_error": "On oxides and halides with a U in our tests, it missed measured formation enthalpies by 0.03 eV per atom and volumes by 1% on average. Its competing phases and elements may have used any of our builds. Put on one zero, their energies agreed within 0.13 meV per atom in nine of ten, but about one magnetic run in fifty ended in another state."}, "notes": ["The hull is built from a list of measured and predicted phases of these elements, in the same method. Most of those were relaxed by a learned potential and then loosely by DFT, which in a few left the potential's cell as it was.", "The energies of the metals with a U, and of O₂, F₂ and Cl₂, each have a shift that is fitted to measured formation enthalpies.", "A label such as O1 counts that element's sites, in the structure's order.", "The formation energy is relative to Mn's fitted energy, orthorhombic S₈ and O₂'s fitted energy.", "Its gap is called direct or indirect in the zone of the magnetic cell, which is twice as large as the crystal's primitive cell and folds its bands.", "In our tests on oxides of divalent Mn or Ni, the gap in r²SCAN with a U was mostly too narrow, by up to 1.8 eV.", "r²SCAN+U can choose the wrong magnetic order, or give one to a crystal that really has none."], "values": {"formation_energy_eV_per_atom": -1.763, "energy_above_hull_meV_per_atom": 85, "band_gap_eV": 4.02, "gap_is_direct": false, "least_direct_gap_eV": 4.03, "density_g_per_cm3": 3.13, "volume_Å3_per_atom": 13.33, "magnetic_order": "antiferromagnetic", "kind_of_order_is_decided_in_this_method": true, "net_moment_μB_per_formula_unit": 0.0, "dimensions_of_bonding": 3, "is_polar": false, "nearest_neighbours_Å": {"S–O": 1.48, "Mn–O": 2.11}, "neighbours": {"Mn": "6 O (2 at 2.11, 2 at 2.12 and 2 at 2.76 Å) [2 more O at 3.30 Å]", "S": "4 O (2 at 1.48 and 2 at 1.49 Å)", "O1": "1 S at 1.48 Å and 1 Mn at 2.12 Å (S–O–Mn 111°)", "O2": "1 S at 1.49 Å and 2 Mn at 2.11 and 2.76 Å"}, "shortest_distances_of_other_pairs_Å": {"Mn–S": 3.0}, "lowest_mixture_of_other_formulas": [{"formula": "MnS2O7", "space_group": "C2", "share_of_atoms": 0.714, "formation_energy_eV_per_atom": -1.643, "structure_is_from": "our own calculations"}, {"formula": "Mn3O4", "space_group": "I4_1/amd", "share_of_atoms": 0.167, "formation_energy_eV_per_atom": -2.061}, {"formula": "MnSO3", "space_group": "R-3", "share_of_atoms": 0.119, "formation_energy_eV_per_atom": -1.684}], "energy_above_that_mixture_meV_per_atom": -45}, "measured": ["Measured on MnSO4 (α, Cmcm): density 3.47 g/cm³ (X-ray density, from lattice constants).", "Measured on MnSO4 (α, Cmcm): density 3.46 g/cm³ (X-ray density, from lattice constants).", "Measured on MnSO4 (Cmcm): formation enthalpy -254.6 kcal/mol (298 K, evaluated from literature data).", "Measured on MnSO4 (Cmcm): formation enthalpy -1066.5 kJ/mol (single crystal, 298 K).", "Measured on MnSO4 (Cmcm): formation enthalpy -1064 kJ/mol (298 K).", "Measured on MnSO4 (Cmcm): volume 12.09 Å³/atom (diffraction)."], "structure": {"cell": {"a": 7.955, "b": 5.357, "c": 7.566, "beta": 97.1}, "sites": [["Mn", "4c", 0.25, 0.25, 0], ["S", "4e", 0, 0.1165, 0.25], ["O", "8f", 0.0083, 0.2719, 0.09], ["O", "8f", 0.1559, 0.0396, 0.7732]], "relaxed_in": "r²SCAN+U (U = 1.7 eV on Mn)", "before_relaxation": {"source": "a calculated one from the Open Quantum Materials Database", "space_group": "C2/c", "cell": {"a": 7.84, "b": 4.946, "c": 7.774, "beta": 95.68}, "sites": [["Mn", "4c", 0.25, 0.25, 0], ["S", "4e", 0, 0.1013, 0.25], ["O", "8f", 0.0019, 0.2704, 0.0921], ["O", "8f", 0.1576, 0.0698, 0.7631]]}}, "notes_on_the_results": {"notes": ["DFT reaches this structure both by itself and after a learned potential has taken the relaxation's first steps. No distortion of lower symmetry was looked for, except any that an order of spins or orbitals brings, so the crystal may be unstable against one.", "Through its 6 O, Mn shares edges with 2 S, and corners with 4 Mn (Mn–O–Mn 144°) and 2 S. Through its 4 O, S shares edges with 2 Mn, and corners with 2 Mn.", "The crystal lies 85 meV per atom above another structure of this formula, a measured one (COD 1538523) in space group Cmcm. That structure has a formation energy of −1.848 eV per atom and 12.2 Å³ per atom, and is listed with 12 atoms in its primitive cell. On its own mesh of k-points, that structure's gap is 4.8 eV in r²SCAN+U (a full calculation may find another magnetic order, and a gap that differs by about 1 eV).", "Occupations of the d shells' natural orbitals, out of 1 for each spin, with U = 1.7 eV on Mn: Mn, majority 1.00 × 3, 0.99, 0.98 and minority 0.10, 0.04, 0.03, 0.02, 0.01."]}, "run_times": {"relaxation_and_ground_state": ["The learned potential PET-OMat, first guess at the structure, which DFT may not use (12 atoms): 14 s on 4 vCPUs (AMD EPYC).", "r²SCAN+U single point, 13 runs (spin-polarised): from 4 s (12 atoms, 48 k-points, light settings) to 18 s (12 atoms, 64 k-points) on 4 vCPUs, summing to 2.0 min.", "r²SCAN+U single point, 8 runs (spin-polarised): from 6 s (24 atoms, 64 k-points, light settings) to 28 s (24 atoms, 128 k-points) on 16 vCPUs, summing to 1.7 min.", "r²SCAN+U relaxation, 5 runs (spin-polarised): from 6 s (12 atoms, 48 k-points, 2 steps) to 29 s (24 atoms, 32 k-points, 8 steps) on 16 vCPUs, summing to 69 s.", "r²SCAN+U single point with band energies, 2 runs (24 atoms, 128 k-points, spin-polarised): 21 s (bands at 74 k-points) and 31 s (bands at 19 k-points) on 16 vCPUs.", "Together these used 69 vCPU-minutes."]}}